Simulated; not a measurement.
{"formula": "MnPd8Zn2", "space_group": "C2/m", "property": "magnetic moments under pressure", "method": {"name": "r²SCAN, from cells of slightly less and more volume with the shape and atoms relaxed, at 0 K", "program": "dft", "known_error": "In our tests of r²SCAN on three strongly magnetic metals, the net moment's fall with pressure was within 12% of the measured one in two of them, but three times too small in YFe₂, and in 29 crystals whose d ln m/d ln V was 1 or more, another meta-GGA found no magnetic order in half, and typically differed by a factor of two in the rest."}, "notes": ["The remaining notes are on the crystal's structure and ground state.", "A non-collinear magnetic order, of which none was calculated, may be lower.", "r²SCAN can give a metal moments that are too large, or that the real one lacks, and can choose the wrong order."], "values": {"log_moment_slope_with_log_volume": 0.2, "hydrostatic_bulk_modulus_GPa": 163}, "structure": {"cell": {"a": 13.697, "b": 3.988, "c": 6.178, "beta": 107.5}, "sites": [["Mn", "2a", 0, 0, 0], ["Pd", "4i", 0.0993, 0, 0.4619], ["Pd", "4i", 0.1798, 0, 0.9203], ["Pd", "4i", 0.3559, 0, 0.8003], ["Pd", "4i", 0.4561, 0, 0.2702], ["Zn", "4i", 0.2762, 0, 0.3522]], "relaxed_in": "r²SCAN", "starting_structure": "a calculated one from the Alexandria database"}, "ground_state": {"method": "r²SCAN", "program": "dft", "energy_above_hull_meV_per_atom": 22, "magnetic_order": "antiferromagnetic"}, "notes_on_the_results": {"notes": ["With 2% less and more volume (steps of 0.02 in ln V), and the shape and atoms relaxed, in the same magnetic order, the pressure changes by +3.43 and −3.08 GPa, which is a bulk modulus of 163 GPa. Each 1% of volume changes a by 0.33%, b by 0.35% and c by 0.32%, and the angles too.", "The integral of the spin density's size, which is 0.46 μB per atom, changes by −0.42% when squeezed and by +0.37% when stretched, so d ln m/d ln V is 0.20."]}, "run_times": {"this_property": ["r²SCAN relaxation in a fixed cell, 9 runs (22 atoms, 320 k-points, spin-polarised): from 70 s (1 step) to 2.2 min (3 steps) on 16 vCPUs (Intel Xeon), summing to 15 min."]}}